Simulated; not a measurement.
{"material": "amorphous Si₆₅B₃₅ oxynitride with 21% N", "nominal_atomic_percent": {"B": 13.2, "N": 13.08, "O": 49.21, "Si": 24.51}, "how_its_cells_were_made": "The learned potential PET-MAD-S 1.6 cooled 6 melts of about 99 atoms (starting temperature 3800 to 4400 K) at 100 to 120 K/ps, with its pressure corrected to DFT's, to 45% of their starting temperature, and then to 300 K in a few ps. VASP, in r²SCAN+rVV10 without spin, then relaxed each glass's atoms and volume at 0 K. Springs kept the hot anions from pairing. So fast a quench leaves more disorder than a real glass has, and the composition may really crystallise or unmix.", "caution": "Some of these results are doubtful; see the notes after them.", "cell": "Number 3 of 6. One cell's values scatter about the glass's.", "atoms_in_the_cell": {"B": 13, "N": 13, "O": 48, "Si": 24}, "structure": {"method": "A learned potential's quench, last relaxed in r²SCAN+rVV10 by our DFT code.", "cubic_cell_side_angstrom": 10.606, "positions_angstrom": {"B": [[1.89, 6.93, 9.96], [2.4, 8.79, 8.42], [9.77, 5.77, 1.38], [4.2, 3.04, 5.45], [9.86, 6.27, 7.15], [9.89, 10.18, 5.07], [4.88, 9.03, 6.29], [0.6, 1.82, 2.58], [2.43, 0.51, 9.28], [0.2, 4.32, 3.06], [3.74, 1.16, 0.5], [8.41, 3.32, 4.06], [3.85, 4.42, 1.07]], "N": [[5.32, 7.23, 9.52], [0.48, 9.3, 4.9], [3.75, 2.47, 4.13], [10.44, 8.91, 2.3], [2.64, 7.36, 8.8], [1.5, 7.84, 0.45], [2.96, 3.93, 1.85], [6.33, 10.17, 8.86], [6.22, 9.55, 6.04], [9.48, 6.86, 0.81], [10.07, 7.74, 7.3], [6.93, 4.14, 7.47], [10.17, 4.52, 1.83]], "O": [[10.42, 5.39, 8.03], [5.65, 0.63, 3.8], [5.8, 2.75, 2.2], [5.17, 3.96, 5.42], [10.02, 9.02, 9.86], [2.51, 1.13, 10.51], [6.62, 6.14, 5.6], [7.8, 7.95, 9.08], [7.14, 2.08, 9.24], [9.17, 2.53, 7.57], [2.01, 6.8, 3.02], [7.97, 4.61, 3.96], [0.98, 3.09, 3.26], [1.48, 6.92, 5.69], [7.97, 8.86, 2.05], [8.8, 9.83, 4.33], [3.83, 1.06, 1.86], [9.93, 0.66, 5.83], [8.2, 3.21, 0.76], [3.56, 2.66, 6.59], [10.48, 1.93, 1.45], [4.11, 9.29, 5.16], [10.46, 3.57, 9.92], [9.19, 5.76, 6.09], [6.35, 6.76, 1.48], [3.89, 7.27, 1.3], [8.62, 9.93, 7.62], [0.99, 0.72, 3.2], [0.23, 5.27, 4.0], [1.49, 5.63, 10.09], [0.92, 2.63, 6.29], [4.6, 5.74, 7.28], [9.35, 3.05, 4.98], [2.07, 1.16, 8.15], [8.12, 2.31, 3.16], [1.96, 3.8, 8.35], [6.03, 9.08, 0.51], [1.76, 9.11, 7.26], [4.81, 1.32, 10.28], [4.44, 8.38, 7.37], [5.74, 8.69, 3.26], [8.59, 7.2, 3.98], [2.47, 9.23, 2.65], [7.03, 1.36, 6.81], [4.69, 4.99, 0.27], [7.1, 0.9, 0.89], [2.63, 4.79, 4.51], [2.74, 9.78, 9.29]], "Si": [[9.81, 3.24, 0.72], [0.78, 8.29, 6.27], [8.09, 5.95, 4.92], [5.54, 9.77, 4.45], [0.77, 4.61, 9.06], [1.62, 6.04, 4.36], [9.17, 8.66, 8.49], [6.36, 0.91, 9.99], [7.07, 10.42, 7.28], [5.09, 6.59, 0.46], [2.14, 2.55, 7.34], [7.51, 2.66, 7.75], [9.96, 2.22, 6.22], [1.03, 9.67, 3.27], [10.44, 8.23, 0.66], [2.71, 3.58, 3.44], [9.01, 8.6, 3.24], [4.78, 1.73, 2.99], [6.49, 8.35, 1.88], [7.3, 2.28, 1.74], [6.38, 8.6, 9.57], [5.88, 4.96, 6.54], [4.23, 7.0, 8.2], [2.47, 7.81, 1.83]]}}, "density": {"method": "The volume that VASP's r²SCAN+rVV10 gave after the learned potential's quench.", "known_error": "It was 4% from the measured density (root mean square) in 45 oxide glasses and dense films.", "g_per_cm3": 2.46}, "thermal_conductivity": {"method": "Calculated by the harmonic theory of Allen and Feldman, in r²SCAN+rVV10 without spin, by our plane-wave PAW DFT code. That relaxed the cell's atoms again at its volume, to 0.003 eV/Å, and found its force constants by perturbation theory, at 500 eV and Γ. They were interpolated to 4×4×4 wavevectors, with the long-ranged forces of the Born charges. A mode's diffusivity sums its couplings to the others by the heat flux, and we gave that sum's delta function a Gaussian's standard deviation of 1.8 meV, which is four spacings of the lower half of the modes. The modes have Bose–Einstein statistics, and the structure is frozen at every temperature. Anharmonicity, the long free paths of sound waves, any electrons' heat and a film's interfaces are left out.", "known_error": "It usually reads low, and it failed its check on films. For about 55 bulk oxide glasses at room temperature, it gave a median 0.8 of the measured value, and 0.65 to 1.1 for eight in ten. About a quarter of those were measured as diffusivities, which we multiplied by our own heat capacities. For 19 oxide and nitride films the median was 0.8 too, but that range was 0.5 to 1.6, and it predicted the changes between one laboratory's films no better than assuming none. In–Zn and In–Ga–Zn oxides read 0.45 to 0.75, and no oxide of Hf or Zr could be checked. Other temperatures are nearly unchecked, and the cold values can be much lower still, as Si₃N₄'s was at 100 K.", "at_300_k_w_per_m_k": 0.926, "along_x_y_and_z_at_300_k_w_per_m_k": [0.791, 0.916, 1.07], "by_temperature_w_per_m_k": {"100 K": 0.418, "150 K": 0.605, "200 K": 0.743, "250 K": 0.846, "300 K": 0.926, "400 K": 1.04, "500 K": 1.11, "600 K": 1.16}}, "dielectric_response": {"method": "Perturbation theory in r²SCAN+rVV10 by our DFT code, on a shifted 2×2×2 mesh, with the ions' part from the harmonic modes at Γ. One soft mode can dominate that part in a cell.", "known_error": "These weren't themselves checked against measurements. In 356 oxide cells both constants were a median 2% above those of a method in VASP, whose static constant erred by about 25% against measured oxides. That one was 1.6 to 1.8 times too high for five of nine films with much La or Zr, and only 0.4 to 0.6 of the four highest measured constants, those of Nb₂O₅, SrTa₂O₆, LaLuO₃ and a bismuth borate.", "electronic_dielectric_constant": 2.62, "static_dielectric_constant": 4.85, "mean_born_charges_e": {"B": 2.12, "N": -1.95, "O": -1.71, "Si": 3.32}}, "notes_on_the_results": {"caution": ["In this cell, as last relaxed in r²SCAN+rVV10 by our DFT code, boron has only two neighbours within 2 Å at 2 of 13 sites. The learned potential's fast quench often leaves such atoms, which a real glass needn't have. In r²SCAN+rVV10, cells with them typically have a harmonic mode at 1,800 to 2,100 cm⁻¹, which cells without them lack."]}, "run_times": ["r²SCAN+rVV10 relaxation, perturbation theory with a field and Allen–Feldman sums in our DFT code (98 atoms): 308 s on 16 vCPUs (AMD EPYC)."]}